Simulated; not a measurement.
{"formula": "SrAgIn3", "space_group": "I4mm", "property": "electric field gradients and quadrupole couplings", "method": {"name": "r²SCAN", "program": "dft", "known_error": "In our tests on 74 crystals, 83 quadrupole couplings of various elements lay typically 10% from the measured ones, and within 25% four times in five, though small ones can be far off."}, "notes": ["The gradients are for atoms at rest. Vzz is the tensor's principal value of largest size. A coupling is the size of eQVzz/h, for the isotope's tabulated quadrupole moment Q (Stone, IAEA, INDC(NDS)-0833, 2021). A site's number counts its element's sites in the structure's order.", "Spin–orbit coupling is left out, which can move the gradients at and beside In. In our tests it moved some heavy elements' by next to nothing, and Bi's in Bi₂Se₃ by over half."], "caution": "Some of these results are doubtful; see the notes after them.", "structure": {"cell": {"a": 4.628, "c": 12.48}, "sites": [["Sr", "2a", 0, 0, 0], ["Ag", "2a", 0, 0, 0.3928], ["In", "2a", 0, 0, 0.6101], ["In", "4b", 0, 0.5, 0.2613]], "relaxed_in": "r²SCAN", "starting_structure": "a calculated one from the Open Quantum Materials Database"}, "values": {"sites": {"Sr": {"Vzz_1e21_V_per_m2": 2.89, "asymmetry": 0.0, "isotope": "87Sr", "quadrupole_coupling_size_MHz": 21.3, "highest_NQR_line_MHz": 3.55}, "Ag": {"Vzz_1e21_V_per_m2": -3.91, "asymmetry": 0.0}, "In1": {"Vzz_1e21_V_per_m2": -5.23, "asymmetry": 0.0, "Vzz_axis": "along c (towards a neighbouring Ag)", "isotope": "115In", "quadrupole_coupling_size_MHz": 97.7, "highest_NQR_line_MHz": 16.3}, "In2": {"Vzz_1e21_V_per_m2": -6.97, "asymmetry": 0.04, "Vzz_axis": "along c", "isotope": "115In", "quadrupole_coupling_size_MHz": 130, "highest_NQR_line_MHz": 21.7}}}, "ground_state": {"method": "r²SCAN", "program": "dft", "energy_above_hull_meV_per_atom": 0, "magnetic_order": "none"}, "notes_on_the_results": {"notes": ["By Löwdin's projections, In1's p orbital along the axis of Vzz holds 0.82 electrons, and the two across it 0.73 each on average; In2's p orbital along the axis of Vzz holds 0.82 electrons, and the two across it 0.65 each on average. These counts move charge from anions to cations, so they compare only between sites with like neighbours, and to about 0.03 electron. In our tests an imbalance of under 0.2 electron followed the gradient poorly.", "At Sr and Ag, a coarser mesh of k-points may change the gradient by up to a quarter, or by 0.04 × 10²¹ V/m² where it is small."]}, "run_times": {"this_property": ["r²SCAN single point with electric field gradients, 2 runs (5 atoms): 26 s (1,600 k-points) and 38 s (3,087 k-points) on 4 vCPUs (AMD EPYC).", "r²SCAN single point (5 atoms, 800 k-points): 20 s on 4 vCPUs (AMD EPYC).", "Together these used 5.6 vCPU-minutes."]}}